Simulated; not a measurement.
{"step": "Ti(N(CH3)2)3(Cp)* → Ti(N(CH3)2)3* + (Cp)*", "abbreviations": {"Cp": "cyclopentadienyl, C5H5"}, "face": "TiN(100)", "about": "Part of a network of reactions for the thermal atomic layer deposition of TiN on itself. The slab was cut from the crystal at rev-vdW-DF2's lattice (a = 4.230 Å), and is 6.4 Å thick, with its lowest 50% of atoms held and N and Ti outermost. In rev-vdW-DF2 it had the lowest surface energy of 6 endings with the film's own formula, of 6 low-index faces that aren't polar, each in its smallest cell. In rev-vdW-DF2's tests of this slab with Cl, CO and an adatom, a finer k-mesh than the energies' moved an energy of adsorption by up to 0.03 eV (1.4%), a wider cell (where the site was the same) by 0.010 eV (0.5%), and more held layers by 0.12 eV (6.2%), where the percentages are of those energies' mean size. Its low work function can bring the program's warning of density in the vacuum, but 7.5 Å more vacuum moved the energies of NH₃, NH₂ and Br by under 0.001 eV (0.1% of their binding). Vibrations are taken on a rigid slab, so by the reduced mass the stretch of a bond to one of its N, other than H's, can be a quarter or more too low.", "method": "Plane-wave PAW DFT in our DFT code. rev-vdW-DF2 made the structures and vibrations, from starts that learned potentials proposed, and r²SCAN+rVV10, optB88-vdW and RPBE are single points on those structures. optB88-vdW is close kin to rev-vdW-DF2, so their agreement shows little, and RPBE has no dispersion, so it binds large fragments too weakly. A star marks what is adsorbed. Each fragment is alone in its cell on a clean face, where a film that grows is crowded and rough. Energies are electronic, with no zero-point energy unless they say so. The slab is Ti60N60, with its lowest 60 atoms held, in a cell of 1.34 nm² by 27.5 Å, with a dipole correction. Its k-mesh is 2×2 shifted for structures and 2×2 shifted for energies, which are extrapolated from a Gaussian smearing of 0.2 eV. Each energy had a search for lower electronic states. rev-vdW-DF2's also tested for a magnet, and the other methods have spin only where it found one. Wavenumbers are with the slab held still, so by the reduced mass the stretch of a bond to one of its atoms is too low, by up to about half where that atom is much the lighter. Reactants and products are each at their lowest found, and apart, from runs that aren't among those timed here. For a metal complex that any cycle doses, a whole silane, H2, O2, O3 and N2O, that is only among the forms in which it lands from the gas. Free molecules and solids were relaxed in rev-vdW-DF2 too, in cells and meshes of their own, and each method has one cutoff for them and the slab. Atoms count as bonded within 1.22 times the sum of their covalent radii plus 0.1 Å, and hollows of different stacking aren't told apart.", "search": "The learned potential PET-MAD began 32 scans, and refined the lowest, which it also tried at 24 other places. Another learned potential climbed from 32 copies of the lowest tops. DFT tried 4 of the lowest paths, and a lower one may exist. Moves between sites and conformers are taken to be faster than the step. One calculator jumped between all these structures, which is the likely cause of any warning on its trajectory's energy.", "known_errors": ["Against 15 barriers of small molecules on Ru, Rh, Ir and NiAl, derived from measurements (three are those of functionals that match molecular beams, one of them RPBE), the mean absolute error was 0.41 eV (46% of the mean size) in rev-vdW-DF2, 0.50 (55%) in r²SCAN+rVV10, 0.35 (39%) in optB88-vdW and 0.16 (18%) in RPBE. On average rev-vdW-DF2 put the 7 from the gas 0.56 eV (77%) too low, the 5 splittings on the surface 0.29 eV (31%) too low and the 3 recombinations 0.28 eV (22%) too high. In rev-vdW-DF2, 29 differences between them of over 0.2 eV (0.87 on average) were 58% off, and 86% had the right sign. So rev-vdW-DF2 missed our pass mark (0.2 eV and 25%, with differences under 50% off and 85% right in sign). RPBE met it. Trends between faces are barely tested. No measured case had a halogen, a precursor or a large ligand, or was on Mo or a silicide.", "In all 26 whole reactions that were checked against tabulated enthalpies (of metal halides, carbonyls and RuO₄), all four methods put the way from the gaseous precursor to the film too far uphill, by a mean 1.6 to 1.9 eV a molecule (47% to 57% of the mean size). Their spread doesn't show this error, and how it's shared among the steps is unknown.", "A random 162 steps were searched again on PET-MAD alone, about three times as hard and from another seed. In rev-vdW-DF2 its top was over 0.1 eV lower (about 14% of a typical barrier) in 24, and that much higher in 11. Only 10 of the lower ones were converged saddles that lead to the products, and those were at most 0.5 eV lower.", "As a test of the program alone, VASP made r²SCAN+rVV10 single points on the same structures for 1099 steps of smaller fragments without spin. Its barriers differed from our DFT code's by a mean 0.004 eV (0.6% of their mean size), and by at most 0.03."], "outcome": "The top is a saddle that was converged on DFT's forces, with a negative curvature along its mode. DFT relaxations from its two sides gave the structures before and after it. Those could stop at 0.05 eV/Å, so either may be a shelf and no true minimum. The saddle's mode hardly changes the reacting Ti–C distance, so it's mainly another motion, such as a turn, a slide or an approach to the slab.", "top_above_the_reactants_eV": {"r²SCAN+rVV10": 0.87, "optB88-vdW": 0.65, "RPBE": 0.46}, "top_above_the_free_molecule_eV": {"r²SCAN+rVV10": -0.96, "optB88-vdW": -0.82, "RPBE": 2.25, "signs": "differ, but only by RPBE's"}, "reaction_energy_eV": {"rev-vdW-DF2": -1.22, "r²SCAN+rVV10": -0.95, "optB88-vdW": -1.16, "RPBE": -1.41, "range": "0.46 eV, 39% of their mean size (0.27 eV without RPBE)", "signs": "agree"}, "rates": {"about": "By transition-state theory, at kT/h over the highest in free energy of the top and the two sides, with no tunnelling, diffusion or count of equivalent paths. Where two fragments meet, a constant is per site, and is to be multiplied by both coverages. The adsorbate's atoms vibrate harmonically on a rigid slab, with imaginary modes and those under 50 cm⁻¹ raised to that, which understates the entropy of what is loosely bound.", "°C": [200, 300, 400], "forward": {"rev-vdW-DF2_zero_point_change_to_the_top_eV": -0.06, "rev-vdW-DF2_prefactor_over_the_top_at_300_°C_per_s": "2.3e+13", "log10_rate_constant_per_s": {"rev-vdW-DF2": [7.3, 8.4, 9.2], "r²SCAN+rVV10": [4.7, 6.3, 7.4], "optB88-vdW": [7.0, 8.2, 9.0], "RPBE": [9.1, 9.9, 10.5], "range": [4.4, 3.6, 3.1], "range_without_RPBE": [2.6, 2.1, 1.8]}}, "backward": {"rev-vdW-DF2_zero_point_change_to_the_top_eV": 0.05, "rev-vdW-DF2_prefactor_over_the_top_at_300_°C_per_s": "2.5e+11", "log10_rate_constant_per_s": {"rev-vdW-DF2": [-8.7, -5.3, -2.8], "r²SCAN+rVV10": [-8.5, -5.1, -2.6], "optB88-vdW": [-8.4, -5.0, -2.6], "RPBE": [-9.0, -5.4, -3.0], "range": [0.6, 0.4, 0.4], "range_without_RPBE": [0.3, 0.3, 0.2]}}, "from_the_gas": {"about": "Of an ideal gas that is trapped at every collision, and then either leaves or takes this step, on 15 sites a nm².", "collisions_per_site_and_s_at_10_Pa": [5200.0, 4700.0, 4300.0], "log10_chance_per_collision": {"rev-vdW-DF2": [-4.0, -4.8, -5.3], "r²SCAN+rVV10": [0.0, -0.7, -1.8], "optB88-vdW": [-0.7, -1.9, -2.8], "RPBE": [-33.2, -28.9, -25.8], "range": [33.2, 28.2, 24.0], "range_without_RPBE": [4.0, 4.1, 3.5]}}}, "in_rev-vdW-DF2": {"apart": {"Ti(N(CH3)2)3(Cp)*": "Ti to 1 Ti; N to 1 Ti (×3)", "Ti(N(CH3)2)3*": "Ti to 1 N and 4 Ti; N to 1 Ti (×2)", "(Cp)*": "C to 1 Ti"}, "along_the_path": {"before": {"eV_against_the_top_on_the_structures_mesh": -0.55, "parting_Ti1–C37_Å": 2.43, "bonded": "N to 1 Ti (×2)"}, "top": {"eV_against_the_top_on_the_structures_mesh": 0.0, "parting_Ti1–C37_Å": 2.3, "bonded": "Ti to 2 Ti; N to 1 Ti (×2)"}, "after": {"eV_against_the_top_on_the_structures_mesh": -0.85, "parting_Ti1–C37_Å": 4.07, "bonded": "Ti to 1 N and 2 Ti; N to 1 Ti (×2); C to 1 Ti (×2)"}}, "at_the_top": {"bonds_to_the_slab_Å": {"Ti1–Ti(s)": [3.17, 3.23], "N6–Ti(s)": [2.31], "N24–Ti(s)": [2.31]}, "own_bonds_Å": {"Ti1–N6": 2.07, "C2–N6": 1.47, "N6–C7": 1.47, "Ti1–N15": 1.99, "C11–N15": 1.45, "N15–C16": 1.46, "Ti1–N24": 2.09, "C20–N24": 1.47, "N24–C25": 1.47, "C29–C31": 1.41, "C31–C33": 1.42, "Ti1–C35": 2.55, "C33–C35": 1.4, "Ti1–C37": 2.3, "C29–C37": 1.42, "C35–C37": 1.44}, "bader_charge_e": -0.45, "bader_charges_e": {"Ti1": 1.8, "C2": 0.31, "N6": -1.14, "C7": 0.28, "C11": 0.34, "N15": -1.05, "C16": 0.33, "C20": 0.31, "N24": -1.15, "C25": 0.33, "C29": -0.09, "C31": -0.11, "C33": -0.07, "C35": -0.14, "C37": -0.26}, "work_function_eV": {"clean": 3.18, "with_it": 2.96}, "d_band_centre_of_the_bonded_atoms_when_clean_eV": 0.79, "moment_of_the_cell_μB": 0.18, "largest_move_of_a_slab_atom_Å": 0.2, "wavenumbers_cm-1": "52i 49 62 75 77 86 106 114 128 144 152 161 169 173 202 205 226 230 238 247 254 258 261 293 302 323 329 339 347 365 399 442 446 493 504 546 585 604 664 694 725 801 817 840 851 889 893 930 985 996 1002 1007 1022 1029 1033 1040 1052 1055 1081 1087 1094 1095 1101 1111 1127 1183 1194 1207 1223 1346 1348 1352 1361 1371 1377 1382 1394 1403 1406 1413 1415 1420 1427 1436 1438 1443 1445 1454 1461 1464 1476 2769 2772 2836 2838 2844 2869 2874 2896 2908 2915 2953 2968 2974 3013 3017 3063 3080 3088 3089 3101 3107 3142 3169", "structure_Å": "Ti1 0.00 0.00 2.78; C2 -1.26 2.84 2.67; H3 -2.04 3.46 2.16; H4 -0.27 3.21 2.42; H5 -1.43 3.00 3.75; N6 -1.41 1.43 2.28; C7 -2.79 1.01 2.58; H8 -2.95 -0.03 2.27; H9 -3.51 1.66 2.04; H10 -3.04 1.08 3.65; C11 -1.43 0.73 5.44; H12 -2.37 0.32 5.87; H13 -0.79 1.00 6.31; H14 -1.67 1.65 4.92; N15 -0.77 -0.25 4.59; C16 -0.34 -1.32 5.48; H17 0.20 -2.11 4.96; H18 -1.20 -1.78 6.01; H19 0.34 -0.93 6.27; C20 -1.66 -2.52 2.72; H21 -1.82 -3.54 2.33; H22 -2.47 -1.88 2.35; H23 -1.76 -2.56 3.82; N24 -0.35 -2.01 2.31; C25 0.65 -3.01 2.70; H26 0.50 -3.96 2.15; H27 0.56 -3.30 3.76; H28 1.67 -2.66 2.50; C29 3.06 0.46 2.88; H30 3.71 -0.31 2.48; C31 3.12 1.84 2.62; H32 3.87 2.36 2.03; C33 2.14 2.49 3.41; H34 1.96 3.57 3.43; C35 1.48 1.53 4.18; H36 0.76 1.75 4.97; C37 2.03 0.25 3.85; H38 1.93 -0.66 4.44; Ti(s) -0.95 1.24 0.02; Ti(s) -0.21 -1.67 0.02"}}, "notes": ["Ti(N(CH3)2)3(Cp)* is taken as it lands from the gas, with no full bond from its Ti to the slab. A form with one may be much lower, and may be the one in which it lands on another face.", "Whatever has over nine atoms other than H is in a wider cell than the rest. Each energy is taken against its own cell's clean slab.", "In RPBE the reactant lies above the free molecule at this structure, so that method's rates here mean little."], "run_times": ["a search for a fragment's poses with the learned potential PET-MAD (158 atoms): 1,359 s on 16 vCPUs (AMD EPYC).", "a search for a step's saddles with the learned potential PET-MAD (158 atoms): 3,757 s on 16 vCPUs (AMD EPYC).", "rev-vdW-DF2 search for a saddle and its ends in our DFT code, with the learned potential PET-MAD choosing the steps, 2 runs (158 atoms): 2,335 to 32,770 s each on 16 vCPUs (AMD EPYC, Intel Xeon).", "rev-vdW-DF2 relaxation of a slab in our DFT code (120 atoms): 53 s on 16 vCPUs (AMD EPYC).", "rev-vdW-DF2 single point on a slab in our DFT code, with a search for lower electronic states, 3 runs (120 to 158 atoms): 42 to 1,366 s each on 16 vCPUs (AMD EPYC, Intel Xeon).", "r²SCAN+rVV10 single point on a slab in our DFT code, with a search for lower electronic states, 2 runs (120 to 158 atoms): 413 to 667 s each on 16 vCPUs (AMD EPYC, Intel Xeon).", "optB88-vdW single point on a slab in our DFT code, with a search for lower electronic states, 2 runs (120 to 158 atoms): 58 to 461 s each on 16 vCPUs (AMD EPYC).", "RPBE single point on a slab in our DFT code, with a search for lower electronic states, 2 runs (120 to 158 atoms): 42 to 485 s each on 16 vCPUs (AMD EPYC).", "searches for saddles and their ends with a learned potential, and not DFT (158 atoms): 33 s on one shared H100.", "rev-vdW-DF2 force constants of an adsorbate by finite differences in our DFT code, 7 runs (158 atoms): 1,527 to 4,130 s each on 16 vCPUs (AMD EPYC, Intel Xeon)."]}